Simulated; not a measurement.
{"formula": "Ti2GaC", "space_group": "P6_3/mmc", "property": "a calculation that gave no result", "of": {"calculation": "a search for hops in a learned potential", "settings": {"ion": "Ti", "by": "vacancy"}}, "method": {"name": "a search for hops in a learned potential, for the crystal as relaxed in r²SCAN", "program": "UPET 0.3.1, and the DFT code"}, "structure": {"cell": {"a": 3.068, "c": 13.357}, "sites": [["Ti", "4f", "1/3", "2/3", 0.5855], ["Ga", "2c", "1/3", "2/3", 0.25], ["C", "2a", 0, 0, 0]], "relaxed_in": "r²SCAN", "starting_structure": "a calculated one from the Materials Project"}, "ground_state": {"method": "r²SCAN", "program": "dft", "energy_above_hull_meV_per_atom": 0, "magnetic_order": "none"}, "notes_on_the_results": {"notes": ["No barrier is given for Ti by vacancies in all three directions, since the lowest path that was found between Ti's own sites needs a hop of 4.40 Å, while Ga's lie 2.82 Å from them, so that a cycle of jumps through those, which isn't tried, may be lower. So DFT had no sound path to calculate. The search ran in the learned potential PET-MAD, in a supercell of 72 atoms that repeats every 9.2 Å, with the crystal's lattice held. The vacancy and its saddles were then relaxed again in a cell of 288 atoms (16.2 Å), whose energies are given. Energies are counted from the vacancy's lowest form. The lowest hops are one of 3.07 Å along a, with its saddle at 3.18 eV; one of 2.89 Å along ⟨2 −2 1⟩, at 3.31 eV; one of 4.40 Å along c, at 4.19 eV. Of 5 candidate hops, 3 were followed to a saddle. As the potential relaxes them, without DFT, the hops that it followed to a saddle cross the crystal in all three directions at 4.19 eV, which fails a check and may be far off. That figure doesn't count as a value. Every barrier, place, length and energy here, but the perfect crystal's, comes from structures that the learned potential relaxed and DFT didn't. In the supercell the potential has 3.25 eV for the saddle that limits its own easiest path, and on the same structures, with no atom moved, a second potential, PET-OMat, has 3.20 eV."]}, "run_times": {"this_calculation": ["The learned potential PET-MAD, relaxations and nudged elastic bands for a vacancy's hops (71 atoms, at least 3 paths, minima and saddles relaxed again with 287 atoms): 2.0 min on 16 vCPUs (Intel Xeon)."]}}